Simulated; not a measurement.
{"material": "Pnma NiSi(011) on Fm-3m DyH₂(111)", "family": "joints between two conductors", "design": {"substrate": "DyH2", "film": "NiSi", "fit": 1}, "method": "One abrupt interface between two stoichiometric slabs in vacuum, at 0 K, with the film strained to the substrate. Indices are on the axes of each space group's standard setting. Each crystal was relaxed beforehand in r²SCAN+rVV10 in VASP. The learned potential PET-MAD ranked its faces and endings, and with D3 chose the arrangement, and but for magnetic metals and some other magnets set the film's thinning and inner displacements and each slab's far face, which DFT holds as they are. r²SCAN+rVV10 in our DFT code (PAW, 480 eV, dipole correction) relaxed up to 6 Å on each side of the interface, and the same atoms of each slab alone, for up to three pairs of endings. The values are those of the pair with the highest work of separation less the cost of its two cuts, which is the potential's less what the bare slabs gain in DFT.", "check_against_measurements": {"summary": "The works were compared with published values for 30 pairs. The 6 pairs of solid elements, whose values rest on estimated surface energies, were 0.27 J/m² off (root mean square), but the 24 of a metal on a carbide, nitride or boride, mostly measured as liquid drops and then raised by 28% (the median by which the solid metals' calculated surface energies exceed their liquids' measured surface tensions), were 1.3 J/m² too high on average, and their differences hardly beat predicting none (1.15 against 1.26 J/m²). The work functions of 41 faces, nearly all of elements, were 0.31 eV off, and 0.11 eV too low on average. Works between other compounds, and the distance, are unchecked. About a fifth of the library was added after this comparison: most of its magnets, ordered alloys and semimetals, every crystal of over 24 atoms, and those with Pr, Nd or a noble gas.", "properties": {"work of separation": {"bar": "missed, with an error in a change of 1.18 J/m², against a bar of 0.45 and 1.44 for predicting no change", "least_change_taken_as_resolved": "1.45 J/m²"}, "contact potential": {"bar": "missed, with an error in a change of 0.41 eV, against a bar of 0.30 and 0.82 for predicting no change", "least_change_taken_as_resolved": "0.45 eV"}}}, "known_limit": "Where our DFT code holds a lanthanide's 4f shell in the core, it uses pslibrary's PAW files with an added f projector. That projector was set by agreement with VASP, so a repeat in VASP isn't wholly independent.", "warnings": ["The 4f electrons of Dy are held in the core, as for a trivalent atom, by pslibrary's PAW files with an added f projector that was set by agreement with VASP.", "Nothing tests how far the two crystals would react in time, or whether this interface could be grown. Other faces, endings or oxygen contents can give very different values."], "caution": "Some of these results are doubtful; see the notes after them.", "substrate": {"formula": "DyH2", "space_group": "Fm-3m", "lattice_lengths_A": [5.168, 5.168, 5.168], "face": "(111)", "cells_in_the_ending": 1, "outer_planes_before_relaxing": "H, Dy at 0.7 Å, H at 1.5 Å, H at 3.0 Å", "on_the_relaxed_bare_face": "each element's outermost atom lies at a depth of 0.0 Å for H and 0.9 Å for Dy", "bare_work_function_eV": 2.96}, "film": {"formula": "NiSi", "space_group": "Pnma", "lattice_lengths_A": [5.109, 3.329, 5.567], "face": "(011)", "cells_in_the_ending": 1, "outer_planes_before_relaxing": "Si₂, Ni₂ at 0.8 Å, Ni₂ at 1.1 Å, Si₂ at 1.9 Å", "on_the_relaxed_bare_face": "each element's outermost atom lies at a depth of 0.0 Å for Si and 0.8 Å for Ni", "note": "The lattice lengths are the unstrained crystal's, and the bare levels the strained film's.", "bare_work_function_eV": 4.92}, "fit": "3 cells of NiSi(011) on 8 of DyH₂(111), with [01-1] along [1-21], in 92.5 Å² and 216 atoms; the film is strained by −2.4% and −4.6% in the plane and +3.9% along its normal", "values": {"work_of_separation_J_per_m2": 2.29, "shortest_distance_across_A": 1.78, "contact_potential_eV": 1.95}, "standard_errors": {}, "definitions": {"work_of_separation_J_per_m2": "The energy to part the interface into two relaxed slabs, with the film still strained.", "shortest_distance_across_A": "The shortest distance between an atom of the substrate and one of the film.", "contact_potential_eV": "The film's work function less the substrate's, on the bare faces that join."}, "search": ["the learned potential PET-MAD, with D3's dispersion, relaxed 32 placings, and has a work of separation of 2.44 J/m² for this one", "DyH₂ ends, before relaxing and in one cell of its face, in H, Dy at 0.7 Å, H at 1.5 Å, H at 3.0 Å", "NiSi ends, before relaxing and in one cell of its face, in Si₂, Ni₂ at 0.8 Å, Ni₂ at 1.1 Å, Si₂ at 1.9 Å", "the potential has no spin, and was given Y in place of Dy"], "other_endings": [], "bonding": "shortest distance across 1.78 Å (Si–H, the film's atom first); contacts within 1.17 times their covalent radii and 0.7 Å of both atoms' shortest: Si–Dy 13.0 per nm² at 2.85–3.47 Å, Ni–Dy 11.9 per nm² at 3.07–3.50 Å", "structure": {"cell_A": [[0.0, 6.33, 0.0], [-14.618, 0.0, 0.0], [0.0, 0.0, 40.32]], "symbols": "H Dy H H Dy H H Dy H H Dy H H Dy H H Dy H H Dy H H Dy H H Dy H H Dy H H Dy H H Dy H H Dy H H Dy H H Dy H H Dy H H Dy H H Dy H H Dy H H Dy H H Dy H H Dy H H Dy H H Dy H H Dy H H Dy H H Dy H H Dy H H Dy H H Dy H H Dy H H Dy H Si Si Ni Ni Ni Ni Si Si Si Si Ni Ni Ni Ni Si Si Si Si Ni Ni Ni Ni Si Si Si Si Ni Ni Ni Ni Si Si Si Si Ni Ni Ni Ni Si Si Si Si Ni Ni Ni Ni Si Si Si Si Ni Ni Ni Ni Si Si Si Si Ni Ni Ni Ni Si Si Si Si Ni Ni Ni Ni Si Si Si Si Ni Ni Ni Ni Si Si Si Si Ni Ni Ni Ni Si Si Si Si Ni Ni Ni Ni Si Si Si Si Ni Ni Ni Ni Si Si Si Si Ni Ni Ni Ni Si Si Si Si Ni Ni Ni Ni Si Si", "substrate_atoms": 96, "positions_from_the_learned_potential_A": [[-10.97, 2.11, 7.31], [-10.97, 6.33, 8.24], [-9.15, 1.05, 8.92], [-10.97, 6.33, 10.43], [-9.14, 1.05, 11.21], [-10.97, 2.11, 11.95], [-9.13, 1.07, 13.46], [-10.96, 2.08, 14.2], [-10.98, 6.32, 15.02], [-10.89, 2.07, 16.44], [-11.02, 6.21, 17.46], [-9.18, 1.18, 17.72], [-12.8, 5.28, 7.31], [-12.8, 3.16, 8.24], [-10.98, 4.22, 8.92], [-12.8, 3.16, 10.43], [-10.97, 4.22, 11.21], [-12.8, 5.27, 11.95], [-10.96, 4.21, 13.47], [-12.77, 5.25, 14.2], [-12.8, 3.11, 15.0], [-12.71, 5.16, 16.4], [-12.78, 3.05, 17.29], [-10.96, 4.13, 17.57], [-7.32, 2.11, 7.31], [-7.32, 6.33, 8.24], [-5.49, 1.05, 8.92], [-7.32, 6.33, 10.43], [-5.49, 1.05, 11.21], [-7.32, 2.11, 11.95], [-5.47, 1.08, 13.46], [-7.31, 2.12, 14.16], [-7.31, 0.04, 14.97], [-7.38, 2.11, 16.43], [-7.24, 0.06, 17.22], [-5.49, 1.17, 16.47], [-9.14, 5.28, 7.31], [-9.14, 3.16, 8.24], [-7.32, 4.22, 8.92], [-9.14, 3.16, 10.43], [-7.32, 4.22, 11.21], [-9.14, 5.27, 11.95], [-7.32, 4.24, 13.46], [-9.15, 5.31, 14.18], [-9.14, 3.2, 14.89], [-9.19, 5.45, 16.42], [-9.1, 3.28, 17.1], [-7.3, 4.34, 16.5], [-3.66, 2.11, 7.31], [-3.66, 6.33, 8.24], [-1.84, 1.05, 8.92], [-3.66, 6.33, 10.43], [-1.83, 1.05, 11.21], [-3.66, 2.11, 11.95], [-1.83, 1.05, 13.47], [-3.63, 2.15, 14.18], [-3.64, 0.03, 14.88], [-3.59, 2.29, 16.42], [-3.68, 0.12, 17.1], [-1.82, 0.98, 17.54], [-5.49, 5.28, 7.31], [-5.49, 3.16, 8.24], [-3.67, 4.22, 8.92], [-5.49, 3.16, 10.43], [-3.66, 4.22, 11.21], [-5.49, 5.27, 11.95], [-3.66, 4.24, 13.46], [-5.48, 5.29, 14.16], [-5.48, 3.21, 14.96], [-5.4, 5.27, 16.43], [-5.55, 3.23, 17.2], [-3.61, 4.35, 17.72], [-0.01, 2.11, 7.31], [-0.01, 6.33, 8.24], [-12.8, 1.05, 8.92], [-0.01, 6.33, 10.43], [-12.8, 1.05, 11.21], [-0.01, 2.11, 11.95], [-12.8, 1.03, 13.49], [-0.02, 2.09, 14.2], [-14.61, 6.28, 14.99], [-0.06, 1.99, 16.4], [-14.61, 6.23, 17.28], [-12.77, 0.94, 16.91], [-1.83, 5.28, 7.31], [-1.83, 3.16, 8.24], [-0.01, 4.22, 8.92], [-1.84, 3.16, 10.43], [-0.01, 4.22, 11.21], [-1.84, 5.27, 11.95], [-14.61, 4.2, 13.48], [-1.82, 5.25, 14.2], [-1.81, 3.16, 15.03], [-1.91, 5.24, 16.44], [-1.77, 3.06, 17.45], [-0.01, 4.11, 16.85], [-1.99, 5.91, 33.01], [-1.1, 2.75, 33.01], [-2.83, 3.98, 32.24], [-5.15, 0.81, 32.24], [-2.68, 1.43, 31.93], [-0.42, 4.6, 31.93], [-3.63, 5.85, 31.11], [-4.35, 2.69, 31.11], [-1.89, 4.08, 30.2], [-1.21, 0.92, 30.2], [-2.84, 2.2, 29.32], [-5.14, 5.37, 29.32], [-2.71, 5.92, 28.98], [-0.39, 2.76, 28.98], [-3.63, 4.03, 28.12], [-4.34, 0.87, 28.12], [-1.9, 2.24, 27.24], [-1.2, 5.4, 27.24], [-2.82, 0.36, 26.38], [-5.15, 3.53, 26.38], [-2.72, 4.09, 26.04], [-0.38, 0.93, 26.03], [-3.64, 2.21, 25.17], [-4.34, 5.38, 25.17], [-1.92, 0.41, 24.29], [-1.21, 3.58, 24.29], [-2.84, 4.86, 23.43], [-5.14, 1.65, 23.42], [-2.7, 2.22, 23.09], [-0.4, 5.42, 23.1], [-3.66, 0.36, 22.13], [-4.33, 3.49, 22.27], [-1.9, 4.96, 21.33], [-1.2, 1.74, 21.34], [-2.82, 3.02, 20.53], [-5.15, 6.16, 20.32], [-2.67, 0.44, 20.06], [-0.39, 3.69, 20.21], [-3.56, 4.78, 19.41], [-4.39, 1.75, 19.36], [-6.87, 5.91, 33.01], [-5.98, 2.75, 33.01], [-7.7, 3.98, 32.24], [-10.02, 0.81, 32.24], [-7.55, 1.43, 31.93], [-5.29, 4.6, 31.93], [-8.5, 5.85, 31.11], [-9.22, 2.69, 31.11], [-6.76, 4.08, 30.2], [-6.08, 0.92, 30.2], [-7.71, 2.2, 29.32], [-10.01, 5.37, 29.32], [-7.58, 5.92, 28.98], [-5.27, 2.76, 28.98], [-8.51, 4.03, 28.12], [-9.21, 0.87, 28.12], [-6.77, 2.24, 27.24], [-6.08, 5.4, 27.24], [-7.69, 0.36, 26.38], [-10.02, 3.53, 26.38], [-7.59, 4.09, 26.04], [-5.26, 0.93, 26.03], [-8.51, 2.21, 25.17], [-9.21, 5.38, 25.17], [-6.78, 0.39, 24.29], [-6.06, 3.55, 24.29], [-7.7, 4.81, 23.43], [-10.0, 1.7, 23.43], [-7.58, 2.22, 23.06], [-5.27, 5.39, 23.06], [-8.51, 0.32, 22.28], [-9.18, 3.52, 22.13], [-6.81, 4.9, 21.28], [-6.03, 1.73, 21.27], [-7.7, 3.0, 20.32], [-10.03, 6.19, 20.53], [-7.58, 0.46, 20.25], [-5.26, 3.62, 20.24], [-8.45, 4.92, 19.36], [-9.28, 1.62, 19.4], [-11.74, 5.91, 33.01], [-10.85, 2.75, 33.01], [-12.57, 3.98, 32.24], [-0.28, 0.81, 32.24], [-12.43, 1.43, 31.93], [-10.17, 4.6, 31.93], [-13.37, 5.85, 31.11], [-14.09, 2.69, 31.11], [-11.64, 4.08, 30.2], [-10.96, 0.92, 30.2], [-12.58, 2.2, 29.32], [-0.26, 5.37, 29.32], [-12.45, 5.92, 28.98], [-10.14, 2.76, 28.98], [-13.38, 4.03, 28.12], [-14.09, 0.87, 28.12], [-11.64, 2.24, 27.24], [-10.95, 5.4, 27.24], [-12.57, 0.36, 26.38], [-0.28, 3.53, 26.38], [-12.46, 4.09, 26.04], [-10.13, 0.93, 26.03], [-13.38, 2.21, 25.17], [-14.08, 5.38, 25.17], [-11.64, 0.42, 24.29], [-10.93, 3.58, 24.3], [-12.57, 4.85, 23.45], [-0.27, 1.69, 23.45], [-12.44, 2.25, 23.1], [-10.15, 5.39, 23.09], [-13.38, 0.36, 22.26], [-14.09, 3.52, 22.26], [-11.64, 4.91, 21.34], [-10.95, 1.79, 21.33], [-12.61, 3.03, 20.52], [-0.24, 6.19, 20.51], [-12.46, 0.52, 20.2], [-10.17, 3.61, 20.06], [-13.24, 4.9, 19.45], [-14.22, 1.75, 19.45]], "relaxed_positions_A": [[-10.97, 2.11, 7.31], [-10.97, 6.33, 8.24], [-9.15, 1.05, 8.92], [-10.97, 6.33, 10.43], [-9.14, 1.05, 11.21], [-10.97, 2.11, 11.95], [-9.13, 1.08, 13.44], [-10.96, 2.09, 14.16], [-10.98, 6.33, 15.02], [-10.91, 2.09, 16.42], [-11.0, 6.22, 17.41], [-9.17, 1.15, 17.61], [-12.8, 5.28, 7.31], [-12.8, 3.16, 8.24], [-10.98, 4.22, 8.92], [-12.8, 3.16, 10.43], [-10.97, 4.22, 11.21], [-12.8, 5.27, 11.95], [-10.96, 4.21, 13.45], [-12.77, 5.25, 14.16], [-12.8, 3.12, 14.97], [-12.74, 5.17, 16.37], [-12.8, 3.07, 17.26], [-10.98, 4.16, 17.45], [-7.32, 2.11, 7.31], [-7.32, 6.33, 8.24], [-5.49, 1.05, 8.92], [-7.32, 6.33, 10.43], [-5.49, 1.05, 11.21], [-7.32, 2.11, 11.95], [-5.48, 1.08, 13.44], [-7.31, 2.13, 14.13], [-7.31, 0.05, 14.95], [-7.36, 2.14, 16.42], [-7.25, 0.08, 17.21], [-5.48, 1.18, 16.48], [-9.14, 5.28, 7.31], [-9.14, 3.16, 8.24], [-7.32, 4.22, 8.92], [-9.14, 3.16, 10.43], [-7.32, 4.22, 11.21], [-9.14, 5.27, 11.95], [-7.32, 4.25, 13.45], [-9.16, 5.33, 14.15], [-9.15, 3.2, 14.88], [-9.19, 5.4, 16.38], [-9.12, 3.28, 17.08], [-7.31, 4.34, 16.54], [-3.66, 2.11, 7.31], [-3.66, 6.33, 8.24], [-1.84, 1.05, 8.92], [-3.66, 6.33, 10.43], [-1.83, 1.05, 11.21], [-3.66, 2.11, 11.95], [-1.84, 1.05, 13.45], [-3.64, 2.17, 14.15], [-3.64, 0.04, 14.88], [-3.6, 2.25, 16.39], [-3.68, 0.13, 17.07], [-1.81, 1.0, 17.44], [-5.49, 5.28, 7.31], [-5.49, 3.16, 8.24], [-3.67, 4.22, 8.92], [-5.49, 3.16, 10.43], [-3.66, 4.22, 11.21], [-5.49, 5.27, 11.95], [-3.67, 4.25, 13.44], [-5.48, 5.3, 14.13], [-5.49, 3.21, 14.94], [-5.43, 5.3, 16.41], [-5.54, 3.25, 17.19], [-3.62, 4.33, 17.64], [-0.01, 2.11, 7.31], [-0.01, 6.33, 8.24], [-12.8, 1.05, 8.92], [-0.01, 6.33, 10.43], [-12.8, 1.05, 11.21], [-0.01, 2.11, 11.95], [-12.81, 1.04, 13.46], [-0.03, 2.09, 14.16], [-14.61, 6.28, 14.96], [-0.05, 2.01, 16.37], [-14.61, 6.24, 17.25], [-12.78, 0.96, 16.93], [-1.83, 5.28, 7.31], [-1.83, 3.16, 8.24], [-0.01, 4.22, 8.92], [-1.84, 3.16, 10.43], [-0.01, 4.22, 11.21], [-1.84, 5.27, 11.95], [-14.61, 4.2, 13.46], [-1.84, 5.26, 14.16], [-1.81, 3.17, 15.02], [-1.89, 5.25, 16.43], [-1.78, 3.06, 17.41], [-0.01, 4.12, 16.91], [-2.0, 5.78, 33.01], [-1.11, 2.62, 33.02], [-2.83, 3.85, 32.24], [-5.15, 0.69, 32.24], [-2.68, 1.31, 31.93], [-0.42, 4.47, 31.93], [-3.63, 5.73, 31.11], [-4.35, 2.56, 31.11], [-1.89, 3.96, 30.2], [-1.21, 0.79, 30.2], [-2.84, 2.08, 29.32], [-5.14, 5.25, 29.32], [-2.71, 5.8, 28.98], [-0.4, 2.63, 28.98], [-3.63, 3.91, 28.12], [-4.34, 0.74, 28.12], [-1.9, 2.11, 27.24], [-1.21, 5.28, 27.24], [-2.82, 0.23, 26.38], [-5.15, 3.4, 26.38], [-2.72, 3.97, 26.04], [-0.39, 0.8, 26.03], [-3.64, 2.09, 25.18], [-4.34, 5.25, 25.17], [-1.92, 0.35, 24.28], [-1.2, 3.51, 24.28], [-2.83, 4.79, 23.44], [-5.15, 1.59, 23.41], [-2.7, 2.17, 23.07], [-0.39, 5.36, 23.09], [-3.68, 0.29, 22.14], [-4.33, 3.43, 22.26], [-1.9, 4.97, 21.31], [-1.2, 1.76, 21.29], [-2.81, 3.03, 20.49], [-5.15, 6.17, 20.27], [-2.7, 0.45, 20.1], [-0.39, 3.71, 20.18], [-3.52, 4.79, 19.36], [-4.37, 1.77, 19.32], [-6.87, 5.78, 33.01], [-5.98, 2.62, 33.02], [-7.7, 3.85, 32.24], [-10.02, 0.69, 32.24], [-7.55, 1.31, 31.93], [-5.3, 4.47, 31.93], [-8.5, 5.73, 31.11], [-9.22, 2.56, 31.11], [-6.76, 3.96, 30.2], [-6.09, 0.79, 30.2], [-7.71, 2.08, 29.32], [-10.01, 5.25, 29.32], [-7.58, 5.8, 28.98], [-5.27, 2.63, 28.98], [-8.51, 3.91, 28.12], [-9.22, 0.74, 28.12], [-6.77, 2.11, 27.24], [-6.08, 5.28, 27.24], [-7.7, 0.23, 26.38], [-10.03, 3.4, 26.38], [-7.59, 3.97, 26.04], [-5.26, 0.8, 26.03], [-8.51, 2.09, 25.18], [-9.21, 5.25, 25.17], [-6.78, 0.32, 24.27], [-6.07, 3.48, 24.27], [-7.7, 4.75, 23.41], [-10.02, 1.63, 23.44], [-7.58, 2.16, 23.05], [-5.27, 5.32, 23.05], [-8.52, 0.27, 22.26], [-9.17, 3.46, 22.14], [-6.82, 4.92, 21.23], [-6.03, 1.75, 21.23], [-7.7, 3.01, 20.27], [-10.04, 6.2, 20.5], [-7.61, 0.5, 20.23], [-5.25, 3.66, 20.23], [-8.48, 4.94, 19.33], [-9.34, 1.63, 19.36], [-11.74, 5.78, 33.01], [-10.85, 2.62, 33.02], [-12.57, 3.85, 32.24], [-0.28, 0.69, 32.24], [-12.43, 1.31, 31.93], [-10.17, 4.47, 31.93], [-13.38, 5.73, 31.11], [-14.09, 2.56, 31.11], [-11.64, 3.96, 30.2], [-10.96, 0.79, 30.2], [-12.59, 2.08, 29.32], [-0.26, 5.25, 29.32], [-12.45, 5.8, 28.98], [-10.14, 2.63, 28.98], [-13.38, 3.91, 28.12], [-14.09, 0.74, 28.12], [-11.64, 2.11, 27.24], [-10.95, 5.28, 27.24], [-12.57, 0.23, 26.38], [-0.28, 3.4, 26.38], [-12.46, 3.97, 26.04], [-10.13, 0.8, 26.03], [-13.38, 2.09, 25.18], [-14.08, 5.25, 25.17], [-11.65, 0.35, 24.28], [-10.93, 3.52, 24.28], [-12.57, 4.79, 23.43], [-0.28, 1.62, 23.43], [-12.45, 2.19, 23.09], [-10.14, 5.33, 23.08], [-13.38, 0.31, 22.24], [-14.09, 3.47, 22.24], [-11.65, 4.93, 21.29], [-10.95, 1.8, 21.32], [-12.61, 3.05, 20.49], [-0.24, 6.21, 20.48], [-12.45, 0.54, 20.18], [-10.15, 3.62, 20.1], [-13.23, 4.92, 19.4], [-14.22, 1.76, 19.4]], "largest_force_eV_per_A": 0.056}, "notes_on_the_results": {"warnings": ["The joined cell has rearranged, moving an atom of H in DyH₂ by 1.5 Å, and another search could end elsewhere."]}, "run_times": ["structure search with the learned potential PET-MAD and D3 (216 atoms): 544 s on 16 vCPUs (AMD EPYC).", "r²SCAN+rVV10 relaxation of a slab in our DFT code, 3 runs (96 to 216 atoms): 79 to 840 s each on 16 vCPUs (AMD EPYC, Intel Xeon).", "r²SCAN+rVV10 single point of a slab in our DFT code, 3 runs (96 to 216 atoms): 62 to 614 s each on 16 vCPUs (AMD EPYC)."]}